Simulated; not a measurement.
{"series": "Core levels after adsorption of Hf(OiPr)4 on the metals, nitrides and oxides that meet in selective deposition", "what_changes": "the surface", "about": "These values are gathered from the members' own records, and the series may have further members that aren't given here. A pair of members is compared in the methods that have both. The methods disagree on it if two put it in opposite orders, each by more than any stated margin, and it's otherwise too close to tell if one is within that margin. Signs are counted likewise. A percentage is null where the mean size is within the margin. Agreement between methods doesn't show that they're right.", "quantities": [{"quantity": "Hf 4f7/2 binding energy from the Fermi level, in eV", "methods_and_checks": ["Plane-wave PAW DFT in VASP 6.6.1, as the difference of total energies with and without a core hole, corrected on a surface for the hole's periodic images. Each functional takes the same structure, which r²SCAN+rVV10 in our DFT code relaxed, mostly from a learned potential's proposal. Each element's binding energies are tied to one measured line, so the functionals' agreement on their size shows little, and it's their changes between members that test them. The runs have a frozen core, and on our test molecules r²SCAN's 2p shifts of Al, Si, P and S were on average 6 to 7% larger than all-electron PySCF's, by up to 0.6 eV, and some metals' were off by as large a share or more. A small shift whose initial- and final-state parts nearly cancel can be off by a larger one. A member with unlike atoms of an element gives the sort that its note names. Unless the quantity names an element, that atom can be of another element from one member to the next, as the one that binds comes first. Outside metals each face has its own zero, its vacuum level, so a change of binding energy between faces includes that of their potentials, and spectra wouldn't show it as it stands. Members can differ in their site and coverage, and their own records have the known errors."], "members": [{"member": "bare Ru(0001)", "note": "4f7/2 of Hf in Hf(OiPr)4, bonded to 4 O, and to Ru of the surface; its sort is unchecked against measurements", "r²SCAN": 15.12, "RPBE": 15.02, "PBEsol": 14.9}, {"member": "bare Mo(110)", "note": "4f7/2 of Hf in Hf(OiPr)4, bonded to 4 O, and to Mo of the surface; its sort is unchecked against measurements", "r²SCAN": 15.31, "RPBE": 15.21, "PBEsol": 15.12}], "agreement": {"margin": 0.1, "all methods": {"on_each_member's_sign": {"agree": 2, "disagree": 0}, "on_each_pair's_order": {"agree": 1, "disagree": 0}}, "RPBE against r²SCAN": {"on_each_member's_sign": {"agree": 2, "disagree": 0}, "on_each_pair's_order": {"agree": 1, "disagree": 0}, "mean_difference": -0.1, "mean_absolute_difference_as_percent_of_the_mean_size": 0.7, "mean_absolute_difference_in_changes_between_members_as_percent_of_their_mean_size": 0.0}, "PBEsol against r²SCAN": {"on_each_member's_sign": {"agree": 2, "disagree": 0}, "on_each_pair's_order": {"agree": 1, "disagree": 0}, "mean_difference": -0.205, "mean_absolute_difference_as_percent_of_the_mean_size": 1.3, "mean_absolute_difference_in_changes_between_members_as_percent_of_their_mean_size": 15.8}}}, {"quantity": "shift from free Hf(OiPr)4's Hf bonded to 4 O, in eV", "methods_and_checks": ["Plane-wave PAW DFT in VASP 6.6.1, as the difference of total energies with and without a core hole, corrected on a surface for the hole's periodic images. Each functional takes the same structure, which r²SCAN+rVV10 in our DFT code relaxed, mostly from a learned potential's proposal. Each element's binding energies are tied to one measured line, so the functionals' agreement on their size shows little, and it's their changes between members that test them. The runs have a frozen core, and on our test molecules r²SCAN's 2p shifts of Al, Si, P and S were on average 6 to 7% larger than all-electron PySCF's, by up to 0.6 eV, and some metals' were off by as large a share or more. A small shift whose initial- and final-state parts nearly cancel can be off by a larger one. A member with unlike atoms of an element gives the sort that its note names. Unless the quantity names an element, that atom can be of another element from one member to the next, as the one that binds comes first. Outside metals each face has its own zero, its vacuum level, so a change of binding energy between faces includes that of their potentials, and spectra wouldn't show it as it stands. Members can differ in their site and coverage, and their own records have the known errors."], "members": [{"member": "bare Ru(0001)", "note": "4f7/2 of Hf in Hf(OiPr)4, bonded to 4 O, and to Ru of the surface; counted from free Hf(OiPr)4's Hf bonded to 4 O; its sort is unchecked against measurements", "r²SCAN": -1.04, "RPBE": -1.03, "PBEsol": -0.82}, {"member": "bare Mo(110)", "note": "4f7/2 of Hf in Hf(OiPr)4, bonded to 4 O, and to Mo of the surface; counted from free Hf(OiPr)4's Hf bonded to 4 O; its sort is unchecked against measurements", "r²SCAN": -1.27, "RPBE": -1.26, "PBEsol": -1.04}, {"member": "β-Si₃N₄(0001) with 6.0 NH₂ and 6.0 NH per nm²", "note": "4f7/2 of Hf in Hf(OiPr)4, bonded to 4 O, and to N of the surface; counted from free Hf(OiPr)4's Hf bonded to 4 O; its sort is unchecked against measurements", "r²SCAN": -1.15, "HSE06": -1.17, "PBEsol": -1.17}, {"member": "hydroxylated α-Al₂O₃(0001), with 15.3 bridging OH per nm²", "note": "4f7/2 of Hf in Hf(OiPr)4, bonded to 4 O, and to O of the surface; counted from free Hf(OiPr)4's Hf bonded to 4 O; its sort is unchecked against measurements", "r²SCAN": -0.48, "HSE06": -0.48, "PBEsol": -0.49}, {"member": "hydroxylated monoclinic HfO₂(-111), with 2.3 terminal OH and 2.3 bridging OH per nm²", "note": "4f7/2 of Hf in Hf(OiPr)4, bonded to 4 O, and to 2 O of the surface; counted from free Hf(OiPr)4's Hf bonded to 4 O; its sort is unchecked against measurements", "r²SCAN": -0.11, "HSE06": -0.13, "PBEsol": -0.16}, {"member": "amorphous SiO₂ with 4.1 OH per nm²", "note": "4f7/2 of Hf in Hf(OiPr)4, bonded to 4 O, and to O of the surface; counted from free Hf(OiPr)4's Hf bonded to 4 O; its sort is unchecked against measurements", "r²SCAN": 0.18, "HSE06": 0.18, "PBEsol": 0.15}, {"member": "α-cristobalite SiO₂(101) with 4.9 single silanols per nm²", "note": "4f7/2 of Hf in Hf(OiPr)4, bonded to 4 O, and to O of the surface; counted from free Hf(OiPr)4's Hf bonded to 4 O; its sort is unchecked against measurements", "r²SCAN": 0.1, "HSE06": 0.11, "PBEsol": 0.08}], "agreement": {"margin": 0.1, "all methods": {"on_each_member's_sign": {"agree": 6, "disagree": 0, "too_close_to_tell": 1}, "on_each_pair's_order": {"agree": 19, "disagree": 1, "too_close_to_tell": 1}}, "PBEsol against r²SCAN": {"on_each_member's_sign": {"agree": 6, "disagree": 0, "too_close_to_tell": 1}, "on_each_pair's_order": {"agree": 19, "disagree": 1, "too_close_to_tell": 1}, "mean_difference": 0.0457, "mean_absolute_difference_as_percent_of_the_mean_size": 13.4, "mean_absolute_difference_in_changes_between_members_as_percent_of_their_mean_size": 17.4}, "HSE06 against r²SCAN": {"on_each_member's_sign": {"agree": 4, "disagree": 0, "too_close_to_tell": 1}, "on_each_pair's_order": {"agree": 9, "disagree": 0, "too_close_to_tell": 1}, "mean_difference": -0.006, "mean_absolute_difference_as_percent_of_the_mean_size": 2.5, "mean_absolute_difference_in_changes_between_members_as_percent_of_their_mean_size": 2.5}, "RPBE against r²SCAN": {"on_each_member's_sign": {"agree": 2, "disagree": 0}, "on_each_pair's_order": {"agree": 1, "disagree": 0}, "mean_difference": 0.01, "mean_absolute_difference_as_percent_of_the_mean_size": 0.9, "mean_absolute_difference_in_changes_between_members_as_percent_of_their_mean_size": 0.0}}}, {"quantity": "O 1s binding energy from the Fermi level, in eV", "methods_and_checks": ["Plane-wave PAW DFT in VASP 6.6.1, as the difference of total energies with and without a core hole, corrected on a surface for the hole's periodic images. Each functional takes the same structure, which r²SCAN+rVV10 in our DFT code relaxed, mostly from a learned potential's proposal. Each element's binding energies are tied to one measured line, so the functionals' agreement on their size shows little, and it's their changes between members that test them. The runs have a frozen core, and on our test molecules r²SCAN's 2p shifts of Al, Si, P and S were on average 6 to 7% larger than all-electron PySCF's, by up to 0.6 eV, and some metals' were off by as large a share or more. A small shift whose initial- and final-state parts nearly cancel can be off by a larger one. A member with unlike atoms of an element gives the sort that its note names. Unless the quantity names an element, that atom can be of another element from one member to the next, as the one that binds comes first. Outside metals each face has its own zero, its vacuum level, so a change of binding energy between faces includes that of their potentials, and spectra wouldn't show it as it stands. Members can differ in their site and coverage, and their own records have the known errors."], "members": [{"member": "bare Ru(0001)", "note": "1s of O in Hf(OiPr)4, bonded to C and Hf, and to Ru of the surface; its sort is unchecked against measurements", "r²SCAN": 530.94, "RPBE": 530.92, "PBEsol": 531.08}, {"member": "bare Mo(110)", "note": "1s of O in Hf(OiPr)4, bonded to C and Hf, and to Mo of the surface; its sort is unchecked against measurements", "r²SCAN": 531.36, "RPBE": 531.33, "PBEsol": 531.49}], "agreement": {"margin": 0.1, "all methods": {"on_each_member's_sign": {"agree": 2, "disagree": 0}, "on_each_pair's_order": {"agree": 1, "disagree": 0}}, "RPBE against r²SCAN": {"on_each_member's_sign": {"agree": 2, "disagree": 0}, "on_each_pair's_order": {"agree": 1, "disagree": 0}, "mean_difference": -0.025, "mean_absolute_difference_as_percent_of_the_mean_size": 0.0, "mean_absolute_difference_in_changes_between_members_as_percent_of_their_mean_size": 2.4}, "PBEsol against r²SCAN": {"on_each_member's_sign": {"agree": 2, "disagree": 0}, "on_each_pair's_order": {"agree": 1, "disagree": 0}, "mean_difference": 0.135, "mean_absolute_difference_as_percent_of_the_mean_size": 0.0, "mean_absolute_difference_in_changes_between_members_as_percent_of_their_mean_size": 2.4}}}, {"quantity": "shift from free Hf(OiPr)4's O bonded to C and Hf, in eV", "methods_and_checks": ["Plane-wave PAW DFT in VASP 6.6.1, as the difference of total energies with and without a core hole, corrected on a surface for the hole's periodic images. Each functional takes the same structure, which r²SCAN+rVV10 in our DFT code relaxed, mostly from a learned potential's proposal. Each element's binding energies are tied to one measured line, so the functionals' agreement on their size shows little, and it's their changes between members that test them. The runs have a frozen core, and on our test molecules r²SCAN's 2p shifts of Al, Si, P and S were on average 6 to 7% larger than all-electron PySCF's, by up to 0.6 eV, and some metals' were off by as large a share or more. A small shift whose initial- and final-state parts nearly cancel can be off by a larger one. A member with unlike atoms of an element gives the sort that its note names. Unless the quantity names an element, that atom can be of another element from one member to the next, as the one that binds comes first. Outside metals each face has its own zero, its vacuum level, so a change of binding energy between faces includes that of their potentials, and spectra wouldn't show it as it stands. Members can differ in their site and coverage, and their own records have the known errors."], "members": [{"member": "bare Ru(0001)", "note": "1s of O in Hf(OiPr)4, bonded to C and Hf, and to Ru of the surface; counted from free Hf(OiPr)4's O bonded to C and Hf; its sort is unchecked against measurements", "r²SCAN": -0.42, "RPBE": -0.48, "PBEsol": -0.28}, {"member": "bare Mo(110)", "note": "1s of O in Hf(OiPr)4, bonded to C and Hf, and to Mo of the surface; counted from free Hf(OiPr)4's O bonded to C and Hf; its sort is unchecked against measurements", "r²SCAN": -0.42, "RPBE": -0.49, "PBEsol": -0.3}, {"member": "β-Si₃N₄(0001) with 6.0 NH₂ and 6.0 NH per nm²", "note": "1s of O in Hf(OiPr)4, bonded to C and Hf; counted from free Hf(OiPr)4's O bonded to C and Hf; its sort is unchecked against measurements", "r²SCAN": -1.46, "HSE06": -1.48, "PBEsol": -1.47}, {"member": "hydroxylated α-Al₂O₃(0001), with 15.3 bridging OH per nm²", "note": "1s of O in Hf(OiPr)4, bonded to C and Hf; counted from free Hf(OiPr)4's O bonded to C and Hf; its sort is unchecked against measurements", "r²SCAN": -0.76, "HSE06": -0.81, "PBEsol": -0.72}, {"member": "hydroxylated monoclinic HfO₂(-111), with 2.3 terminal OH and 2.3 bridging OH per nm²", "note": "1s of O in Hf(OiPr)4, bonded to C and Hf, and to Hf of the surface; counted from free Hf(OiPr)4's O bonded to C and Hf; its sort is unchecked against measurements", "r²SCAN": -0.16, "HSE06": -0.15, "PBEsol": -0.18}, {"member": "amorphous SiO₂ with 4.1 OH per nm²", "note": "1s of O in Hf(OiPr)4, bonded to C and Hf; counted from free Hf(OiPr)4's O bonded to C and Hf; its sort is unchecked against measurements", "r²SCAN": -0.06, "HSE06": -0.06, "PBEsol": -0.05}, {"member": "α-cristobalite SiO₂(101) with 4.9 single silanols per nm²", "note": "1s of O in Hf(OiPr)4, bonded to C and Hf; counted from free Hf(OiPr)4's O bonded to C and Hf; its sort is unchecked against measurements", "r²SCAN": -0.2, "HSE06": -0.21, "PBEsol": -0.2}], "agreement": {"margin": 0.1, "all methods": {"on_each_member's_sign": {"agree": 6, "disagree": 0, "too_close_to_tell": 1}, "on_each_pair's_order": {"agree": 15, "disagree": 0, "too_close_to_tell": 6}}, "PBEsol against r²SCAN": {"on_each_member's_sign": {"agree": 6, "disagree": 0, "too_close_to_tell": 1}, "on_each_pair's_order": {"agree": 15, "disagree": 0, "too_close_to_tell": 6}, "mean_difference": 0.04, "mean_absolute_difference_as_percent_of_the_mean_size": 9.8, "mean_absolute_difference_in_changes_between_members_as_percent_of_their_mean_size": 13.9}, "HSE06 against r²SCAN": {"on_each_member's_sign": {"agree": 4, "disagree": 0, "too_close_to_tell": 1}, "on_each_pair's_order": {"agree": 8, "disagree": 0, "too_close_to_tell": 2}, "mean_difference": -0.014, "mean_absolute_difference_as_percent_of_the_mean_size": 3.4, "mean_absolute_difference_in_changes_between_members_as_percent_of_their_mean_size": 4.1}, "RPBE against r²SCAN": {"on_each_member's_sign": {"agree": 2, "disagree": 0}, "on_each_pair's_order": {"agree": 0, "disagree": 0, "too_close_to_tell": 1}, "mean_difference": -0.065, "mean_absolute_difference_as_percent_of_the_mean_size": 15.5, "mean_absolute_difference_in_changes_between_members_as_percent_of_their_mean_size": null}}}, {"quantity": "C 1s binding energy from the Fermi level, in eV", "methods_and_checks": ["Plane-wave PAW DFT in VASP 6.6.1, as the difference of total energies with and without a core hole, corrected on a surface for the hole's periodic images. Each functional takes the same structure, which r²SCAN+rVV10 in our DFT code relaxed, mostly from a learned potential's proposal. Each element's binding energies are tied to one measured line, so the functionals' agreement on their size shows little, and it's their changes between members that test them. The runs have a frozen core, and on our test molecules r²SCAN's 2p shifts of Al, Si, P and S were on average 6 to 7% larger than all-electron PySCF's, by up to 0.6 eV, and some metals' were off by as large a share or more. A small shift whose initial- and final-state parts nearly cancel can be off by a larger one. A member with unlike atoms of an element gives the sort that its note names. Unless the quantity names an element, that atom can be of another element from one member to the next, as the one that binds comes first. Outside metals each face has its own zero, its vacuum level, so a change of binding energy between faces includes that of their potentials, and spectra wouldn't show it as it stands. Members can differ in their site and coverage, and their own records have the known errors."], "members": [{"member": "bare Ru(0001)", "note": "1s of C in Hf(OiPr)4, bonded to H, O and 2 C; the mean of 1 at 286.39 and 3 at 286.28 in r²SCAN; its own record has a doubt; its sort is unchecked against measurements", "r²SCAN": 286.3, "RPBE": 286.26, "PBEsol": 286.24}, {"member": "bare Mo(110)", "note": "1s of C in Hf(OiPr)4, bonded to H, O and 2 C; its sort is unchecked against measurements", "r²SCAN": 286.39, "RPBE": 286.34, "PBEsol": 286.34}], "agreement": {"margin": 0.1, "all methods": {"on_each_member's_sign": {"agree": 2, "disagree": 0}, "on_each_pair's_order": {"agree": 0, "disagree": 0, "too_close_to_tell": 1}}, "RPBE against r²SCAN": {"on_each_member's_sign": {"agree": 2, "disagree": 0}, "on_each_pair's_order": {"agree": 0, "disagree": 0, "too_close_to_tell": 1}, "mean_difference": -0.045, "mean_absolute_difference_as_percent_of_the_mean_size": 0.0, "mean_absolute_difference_in_changes_between_members_as_percent_of_their_mean_size": null}, "PBEsol against r²SCAN": {"on_each_member's_sign": {"agree": 2, "disagree": 0}, "on_each_pair's_order": {"agree": 0, "disagree": 0, "too_close_to_tell": 1}, "mean_difference": -0.055, "mean_absolute_difference_as_percent_of_the_mean_size": 0.0, "mean_absolute_difference_in_changes_between_members_as_percent_of_their_mean_size": null}}}, {"quantity": "shift from free Hf(OiPr)4's C bonded to H, O and 2 C, in eV", "methods_and_checks": ["Plane-wave PAW DFT in VASP 6.6.1, as the difference of total energies with and without a core hole, corrected on a surface for the hole's periodic images. Each functional takes the same structure, which r²SCAN+rVV10 in our DFT code relaxed, mostly from a learned potential's proposal. Each element's binding energies are tied to one measured line, so the functionals' agreement on their size shows little, and it's their changes between members that test them. The runs have a frozen core, and on our test molecules r²SCAN's 2p shifts of Al, Si, P and S were on average 6 to 7% larger than all-electron PySCF's, by up to 0.6 eV, and some metals' were off by as large a share or more. A small shift whose initial- and final-state parts nearly cancel can be off by a larger one. A member with unlike atoms of an element gives the sort that its note names. Unless the quantity names an element, that atom can be of another element from one member to the next, as the one that binds comes first. Outside metals each face has its own zero, its vacuum level, so a change of binding energy between faces includes that of their potentials, and spectra wouldn't show it as it stands. Members can differ in their site and coverage, and their own records have the known errors."], "members": [{"member": "bare Ru(0001)", "note": "1s of C in Hf(OiPr)4, bonded to H, O and 2 C; the mean of 1 at -0.33 and 3 at -0.46 in r²SCAN; counted from free Hf(OiPr)4's C bonded to H, O and 2 C; its own record has a doubt; its sort is unchecked against measurements", "r²SCAN": -0.43, "RPBE": -0.54, "PBEsol": -0.41}, {"member": "bare Mo(110)", "note": "1s of C in Hf(OiPr)4, bonded to H, O and 2 C; counted from free Hf(OiPr)4's C bonded to H, O and 2 C; its sort is unchecked against measurements", "r²SCAN": -0.75, "RPBE": -0.88, "PBEsol": -0.74}, {"member": "β-Si₃N₄(0001) with 6.0 NH₂ and 6.0 NH per nm²", "note": "1s of C in Hf(OiPr)4, bonded to H, O and 2 C; counted from free Hf(OiPr)4's C bonded to H, O and 2 C; its sort is unchecked against measurements", "r²SCAN": -1.3, "HSE06": -1.33, "PBEsol": -1.32}, {"member": "hydroxylated α-Al₂O₃(0001), with 15.3 bridging OH per nm²", "note": "1s of C in Hf(OiPr)4, bonded to H, O and 2 C; counted from free Hf(OiPr)4's C bonded to H, O and 2 C; its sort is unchecked against measurements", "r²SCAN": -0.93, "HSE06": -0.94, "PBEsol": -0.95}, {"member": "hydroxylated monoclinic HfO₂(-111), with 2.3 terminal OH and 2.3 bridging OH per nm²", "note": "1s of C in Hf(OiPr)4, bonded to H, O and 2 C; counted from free Hf(OiPr)4's C bonded to H, O and 2 C; its sort is unchecked against measurements", "r²SCAN": -0.35, "HSE06": -0.37, "PBEsol": -0.36}, {"member": "amorphous SiO₂ with 4.1 OH per nm²", "note": "1s of C in Hf(OiPr)4, bonded to H, O and 2 C; counted from free Hf(OiPr)4's C bonded to H, O and 2 C; its sort is unchecked against measurements", "r²SCAN": -0.23, "HSE06": -0.24, "PBEsol": -0.25}, {"member": "α-cristobalite SiO₂(101) with 4.9 single silanols per nm²", "note": "1s of C in Hf(OiPr)4, bonded to H, O and 2 C; counted from free Hf(OiPr)4's C bonded to H, O and 2 C; its sort is unchecked against measurements", "r²SCAN": -0.16, "HSE06": -0.17, "PBEsol": -0.18}], "agreement": {"margin": 0.1, "all methods": {"on_each_member's_sign": {"agree": 7, "disagree": 0}, "on_each_pair's_order": {"agree": 19, "disagree": 0, "too_close_to_tell": 2}}, "PBEsol against r²SCAN": {"on_each_member's_sign": {"agree": 7, "disagree": 0}, "on_each_pair's_order": {"agree": 19, "disagree": 0, "too_close_to_tell": 2}, "mean_difference": -0.00857, "mean_absolute_difference_as_percent_of_the_mean_size": 2.9, "mean_absolute_difference_in_changes_between_members_as_percent_of_their_mean_size": 3.6}, "HSE06 against r²SCAN": {"on_each_member's_sign": {"agree": 5, "disagree": 0}, "on_each_pair's_order": {"agree": 9, "disagree": 0, "too_close_to_tell": 1}, "mean_difference": -0.016, "mean_absolute_difference_as_percent_of_the_mean_size": 2.7, "mean_absolute_difference_in_changes_between_members_as_percent_of_their_mean_size": 1.7}, "RPBE against r²SCAN": {"on_each_member's_sign": {"agree": 2, "disagree": 0}, "on_each_pair's_order": {"agree": 1, "disagree": 0}, "mean_difference": -0.12, "mean_absolute_difference_as_percent_of_the_mean_size": 20.3, "mean_absolute_difference_in_changes_between_members_as_percent_of_their_mean_size": 6.2}}}, {"quantity": "shift from free Hf(OiPr)4's C bonded to 3 H and C, in eV", "methods_and_checks": ["Plane-wave PAW DFT in VASP 6.6.1, as the difference of total energies with and without a core hole, corrected on a surface for the hole's periodic images. Each functional takes the same structure, which r²SCAN+rVV10 in our DFT code relaxed, mostly from a learned potential's proposal. Each element's binding energies are tied to one measured line, so the functionals' agreement on their size shows little, and it's their changes between members that test them. The runs have a frozen core, and on our test molecules r²SCAN's 2p shifts of Al, Si, P and S were on average 6 to 7% larger than all-electron PySCF's, by up to 0.6 eV, and some metals' were off by as large a share or more. A small shift whose initial- and final-state parts nearly cancel can be off by a larger one. A member with unlike atoms of an element gives the sort that its note names. Unless the quantity names an element, that atom can be of another element from one member to the next, as the one that binds comes first. Outside metals each face has its own zero, its vacuum level, so a change of binding energy between faces includes that of their potentials, and spectra wouldn't show it as it stands. Members can differ in their site and coverage, and their own records have the known errors."], "members": [{"member": "bare Ru(0001)", "note": "1s of C in Hf(OiPr)4, bonded to 3 H and C; counted from free Hf(OiPr)4's C bonded to 3 H and C; its sort is unchecked against measurements", "r²SCAN": -0.63, "RPBE": -0.76, "PBEsol": -0.63}, {"member": "bare Mo(110)", "note": "1s of C in Hf(OiPr)4, bonded to 3 H and C; counted from free Hf(OiPr)4's C bonded to 3 H and C; its sort is unchecked against measurements", "r²SCAN": -0.66, "RPBE": -0.79, "PBEsol": -0.65}, {"member": "β-Si₃N₄(0001) with 6.0 NH₂ and 6.0 NH per nm²", "note": "1s of C in Hf(OiPr)4, bonded to 3 H and C; counted from free Hf(OiPr)4's C bonded to 3 H and C; its sort is unchecked against measurements", "r²SCAN": -0.98, "HSE06": -1.0, "PBEsol": -0.98}, {"member": "hydroxylated α-Al₂O₃(0001), with 15.3 bridging OH per nm²", "note": "1s of C in Hf(OiPr)4, bonded to 3 H and C; counted from free Hf(OiPr)4's C bonded to 3 H and C; its sort is unchecked against measurements", "r²SCAN": -0.84, "HSE06": -0.86, "PBEsol": -0.87}, {"member": "hydroxylated monoclinic HfO₂(-111), with 2.3 terminal OH and 2.3 bridging OH per nm²", "note": "1s of C in Hf(OiPr)4, bonded to 3 H and C; counted from free Hf(OiPr)4's C bonded to 3 H and C; its sort is unchecked against measurements", "r²SCAN": -0.65, "HSE06": -0.66, "PBEsol": -0.7}, {"member": "amorphous SiO₂ with 4.1 OH per nm²", "note": "1s of C in Hf(OiPr)4, bonded to 3 H and C; counted from free Hf(OiPr)4's C bonded to 3 H and C; its sort is unchecked against measurements", "r²SCAN": -0.21, "HSE06": -0.21, "PBEsol": -0.23}, {"member": "α-cristobalite SiO₂(101) with 4.9 single silanols per nm²", "note": "1s of C in Hf(OiPr)4, bonded to 3 H and C; counted from free Hf(OiPr)4's C bonded to 3 H and C; its sort is unchecked against measurements", "r²SCAN": -0.21, "HSE06": -0.21, "PBEsol": -0.23}], "agreement": {"margin": 0.1, "all methods": {"on_each_member's_sign": {"agree": 7, "disagree": 0}, "on_each_pair's_order": {"agree": 17, "disagree": 0, "too_close_to_tell": 4}}, "PBEsol against r²SCAN": {"on_each_member's_sign": {"agree": 7, "disagree": 0}, "on_each_pair's_order": {"agree": 17, "disagree": 0, "too_close_to_tell": 4}, "mean_difference": -0.0157, "mean_absolute_difference_as_percent_of_the_mean_size": 3.1, "mean_absolute_difference_in_changes_between_members_as_percent_of_their_mean_size": 7.2}, "HSE06 against r²SCAN": {"on_each_member's_sign": {"agree": 5, "disagree": 0}, "on_each_pair's_order": {"agree": 9, "disagree": 0, "too_close_to_tell": 1}, "mean_difference": -0.01, "mean_absolute_difference_as_percent_of_the_mean_size": 1.7, "mean_absolute_difference_in_changes_between_members_as_percent_of_their_mean_size": 2.8}, "RPBE against r²SCAN": {"on_each_member's_sign": {"agree": 2, "disagree": 0}, "on_each_pair's_order": {"agree": 0, "disagree": 0, "too_close_to_tell": 1}, "mean_difference": -0.13, "mean_absolute_difference_as_percent_of_the_mean_size": 20.2, "mean_absolute_difference_in_changes_between_members_as_percent_of_their_mean_size": null}}}, {"quantity": "shift from the substrate's own line, of a surface atom that the species has changed, in eV", "methods_and_checks": ["Plane-wave PAW DFT in VASP 6.6.1, as the difference of total energies with and without a core hole, corrected on a surface for the hole's periodic images. Each functional takes the same structure, which r²SCAN+rVV10 in our DFT code relaxed, mostly from a learned potential's proposal. Each element's binding energies are tied to one measured line, so the functionals' agreement on their size shows little, and it's their changes between members that test them. The runs have a frozen core, and on our test molecules r²SCAN's 2p shifts of Al, Si, P and S were on average 6 to 7% larger than all-electron PySCF's, by up to 0.6 eV, and some metals' were off by as large a share or more. A small shift whose initial- and final-state parts nearly cancel can be off by a larger one. A member with unlike atoms of an element gives the sort that its note names. Unless the quantity names an element, that atom can be of another element from one member to the next, as the one that binds comes first. Outside metals each face has its own zero, its vacuum level, so a change of binding energy between faces includes that of their potentials, and spectra wouldn't show it as it stands. Members can differ in their site and coverage, and their own records have the known errors."], "members": [{"member": "bare Ru(0001)", "note": "3d5/2 of surface Ru bonded to 9 Ru, and to O of the species; its sort is unchecked against measurements", "r²SCAN": -0.16, "RPBE": -0.15, "PBEsol": -0.12}, {"member": "bare Mo(110)", "note": "3d5/2 of surface Mo bonded to 10 Mo, and to O of the species; its sort is unchecked against measurements", "r²SCAN": 0.01, "RPBE": -0.02, "PBEsol": -0.01}, {"member": "β-Si₃N₄(0001) with 6.0 NH₂ and 6.0 NH per nm²", "note": "1s of surface N bonded to 2 H and Si, and to Hf of the species; its sort is unchecked against measurements", "r²SCAN": 2.05, "HSE06": 2.09, "PBEsol": 1.88}, {"member": "hydroxylated α-Al₂O₃(0001), with 15.3 bridging OH per nm²", "note": "1s of surface O bonded to H and 2 Al, and to Hf of the species; its sort is unchecked against measurements", "r²SCAN": 1.76, "HSE06": 1.81, "PBEsol": 1.62}, {"member": "hydroxylated monoclinic HfO₂(-111), with 2.3 terminal OH and 2.3 bridging OH per nm²", "note": "4f7/2 of surface Hf bonded to 6 O, and to O of the species; its sort is unchecked against measurements", "r²SCAN": 0.03, "HSE06": 0.04, "PBEsol": 0.02}, {"member": "amorphous SiO₂ with 4.1 OH per nm²", "note": "1s of surface O bonded to H and Si, and to Hf of the species; its sort is unchecked against measurements", "r²SCAN": 0.18, "HSE06": 0.23, "PBEsol": 0.16}, {"member": "α-cristobalite SiO₂(101) with 4.9 single silanols per nm²", "note": "1s of surface O bonded to H and Si, and to Hf of the species; its sort is unchecked against measurements", "r²SCAN": 0.86, "HSE06": 0.9, "PBEsol": 0.79}], "agreement": {"margin": 0.1, "all methods": {"on_each_member's_sign": {"agree": 5, "disagree": 0, "too_close_to_tell": 2}, "on_each_pair's_order": {"agree": 20, "disagree": 0, "too_close_to_tell": 1}}, "PBEsol against r²SCAN": {"on_each_member's_sign": {"agree": 5, "disagree": 0, "too_close_to_tell": 2}, "on_each_pair's_order": {"agree": 20, "disagree": 0, "too_close_to_tell": 1}, "mean_difference": -0.0557, "mean_absolute_difference_as_percent_of_the_mean_size": 9.3, "mean_absolute_difference_in_changes_between_members_as_percent_of_their_mean_size": 8.6}, "HSE06 against r²SCAN": {"on_each_member's_sign": {"agree": 4, "disagree": 0, "too_close_to_tell": 1}, "on_each_pair's_order": {"agree": 10, "disagree": 0}, "mean_difference": 0.038, "mean_absolute_difference_as_percent_of_the_mean_size": 3.9, "mean_absolute_difference_in_changes_between_members_as_percent_of_their_mean_size": 1.6}, "RPBE against r²SCAN": {"on_each_member's_sign": {"agree": 1, "disagree": 0, "too_close_to_tell": 1}, "on_each_pair's_order": {"agree": 1, "disagree": 0}, "mean_difference": -0.01, "mean_absolute_difference_as_percent_of_the_mean_size": null, "mean_absolute_difference_in_changes_between_members_as_percent_of_their_mean_size": 23.5}}}, {"quantity": "Hf 4f7/2 binding energy from the clean face's vacuum level, in eV", "methods_and_checks": ["Plane-wave PAW DFT in VASP 6.6.1, as the difference of total energies with and without a core hole, corrected on a surface for the hole's periodic images. Each functional takes the same structure, which r²SCAN+rVV10 in our DFT code relaxed, mostly from a learned potential's proposal. Each element's binding energies are tied to one measured line, so the functionals' agreement on their size shows little, and it's their changes between members that test them. The runs have a frozen core, and on our test molecules r²SCAN's 2p shifts of Al, Si, P and S were on average 6 to 7% larger than all-electron PySCF's, by up to 0.6 eV, and some metals' were off by as large a share or more. A small shift whose initial- and final-state parts nearly cancel can be off by a larger one. A member with unlike atoms of an element gives the sort that its note names. Unless the quantity names an element, that atom can be of another element from one member to the next, as the one that binds comes first. Outside metals each face has its own zero, its vacuum level, so a change of binding energy between faces includes that of their potentials, and spectra wouldn't show it as it stands. Members can differ in their site and coverage, and their own records have the known errors."], "members": [{"member": "β-Si₃N₄(0001) with 6.0 NH₂ and 6.0 NH per nm²", "note": "4f7/2 of Hf in Hf(OiPr)4, bonded to 4 O, and to N of the surface; its sort is unchecked against measurements", "r²SCAN": 20.06, "HSE06": 20.05, "PBEsol": 19.73}, {"member": "hydroxylated α-Al₂O₃(0001), with 15.3 bridging OH per nm²", "note": "4f7/2 of Hf in Hf(OiPr)4, bonded to 4 O, and to O of the surface; its sort is unchecked against measurements", "r²SCAN": 20.73, "HSE06": 20.75, "PBEsol": 20.41}, {"member": "hydroxylated monoclinic HfO₂(-111), with 2.3 terminal OH and 2.3 bridging OH per nm²", "note": "4f7/2 of Hf in Hf(OiPr)4, bonded to 4 O, and to 2 O of the surface; its sort is unchecked against measurements", "r²SCAN": 21.1, "HSE06": 21.1, "PBEsol": 20.74}, {"member": "amorphous SiO₂ with 4.1 OH per nm²", "note": "4f7/2 of Hf in Hf(OiPr)4, bonded to 4 O, and to O of the surface; its sort is unchecked against measurements", "r²SCAN": 21.39, "HSE06": 21.41, "PBEsol": 21.05}, {"member": "α-cristobalite SiO₂(101) with 4.9 single silanols per nm²", "note": "4f7/2 of Hf in Hf(OiPr)4, bonded to 4 O, and to O of the surface; its sort is unchecked against measurements", "r²SCAN": 21.31, "HSE06": 21.34, "PBEsol": 20.98}], "agreement": {"margin": 0.1, "all methods": {"on_each_member's_sign": {"agree": 5, "disagree": 0}, "on_each_pair's_order": {"agree": 9, "disagree": 0, "too_close_to_tell": 1}}, "HSE06 against r²SCAN": {"on_each_member's_sign": {"agree": 5, "disagree": 0}, "on_each_pair's_order": {"agree": 9, "disagree": 0, "too_close_to_tell": 1}, "mean_difference": 0.012, "mean_absolute_difference_as_percent_of_the_mean_size": 0.1, "mean_absolute_difference_in_changes_between_members_as_percent_of_their_mean_size": 3.1}, "PBEsol against r²SCAN": {"on_each_member's_sign": {"agree": 5, "disagree": 0}, "on_each_pair's_order": {"agree": 9, "disagree": 0, "too_close_to_tell": 1}, "mean_difference": -0.336, "mean_absolute_difference_as_percent_of_the_mean_size": 1.6, "mean_absolute_difference_in_changes_between_members_as_percent_of_their_mean_size": 2.8}}}, {"quantity": "O 1s binding energy from the clean face's vacuum level, in eV", "methods_and_checks": ["Plane-wave PAW DFT in VASP 6.6.1, as the difference of total energies with and without a core hole, corrected on a surface for the hole's periodic images. Each functional takes the same structure, which r²SCAN+rVV10 in our DFT code relaxed, mostly from a learned potential's proposal. Each element's binding energies are tied to one measured line, so the functionals' agreement on their size shows little, and it's their changes between members that test them. The runs have a frozen core, and on our test molecules r²SCAN's 2p shifts of Al, Si, P and S were on average 6 to 7% larger than all-electron PySCF's, by up to 0.6 eV, and some metals' were off by as large a share or more. A small shift whose initial- and final-state parts nearly cancel can be off by a larger one. A member with unlike atoms of an element gives the sort that its note names. Unless the quantity names an element, that atom can be of another element from one member to the next, as the one that binds comes first. Outside metals each face has its own zero, its vacuum level, so a change of binding energy between faces includes that of their potentials, and spectra wouldn't show it as it stands. Members can differ in their site and coverage, and their own records have the known errors."], "members": [{"member": "β-Si₃N₄(0001) with 6.0 NH₂ and 6.0 NH per nm²", "note": "1s of O in Hf(OiPr)4, bonded to C and Hf; its sort is unchecked against measurements", "r²SCAN": 534.94, "HSE06": 534.9, "PBEsol": 535.06}, {"member": "hydroxylated α-Al₂O₃(0001), with 15.3 bridging OH per nm²", "note": "1s of O in Hf(OiPr)4, bonded to C and Hf; its sort is unchecked against measurements", "r²SCAN": 535.65, "HSE06": 535.57, "PBEsol": 535.8}, {"member": "hydroxylated monoclinic HfO₂(-111), with 2.3 terminal OH and 2.3 bridging OH per nm²", "note": "1s of O in Hf(OiPr)4, bonded to C and Hf, and to Hf of the surface; its sort is unchecked against measurements", "r²SCAN": 536.25, "HSE06": 536.24, "PBEsol": 536.35}, {"member": "amorphous SiO₂ with 4.1 OH per nm²", "note": "1s of O in Hf(OiPr)4, bonded to C and Hf; its sort is unchecked against measurements", "r²SCAN": 536.34, "HSE06": 536.32, "PBEsol": 536.48}, {"member": "α-cristobalite SiO₂(101) with 4.9 single silanols per nm²", "note": "1s of O in Hf(OiPr)4, bonded to C and Hf; its sort is unchecked against measurements", "r²SCAN": 536.21, "HSE06": 536.17, "PBEsol": 536.32}], "agreement": {"margin": 0.1, "all methods": {"on_each_member's_sign": {"agree": 5, "disagree": 0}, "on_each_pair's_order": {"agree": 8, "disagree": 0, "too_close_to_tell": 2}}, "HSE06 against r²SCAN": {"on_each_member's_sign": {"agree": 5, "disagree": 0}, "on_each_pair's_order": {"agree": 8, "disagree": 0, "too_close_to_tell": 2}, "mean_difference": -0.038, "mean_absolute_difference_as_percent_of_the_mean_size": 0.0, "mean_absolute_difference_in_changes_between_members_as_percent_of_their_mean_size": 4.7}, "PBEsol against r²SCAN": {"on_each_member's_sign": {"agree": 5, "disagree": 0}, "on_each_pair's_order": {"agree": 8, "disagree": 0, "too_close_to_tell": 2}, "mean_difference": 0.124, "mean_absolute_difference_as_percent_of_the_mean_size": 0.0, "mean_absolute_difference_in_changes_between_members_as_percent_of_their_mean_size": 3.8}}}, {"quantity": "C 1s binding energy from the clean face's vacuum level, in eV", "methods_and_checks": ["Plane-wave PAW DFT in VASP 6.6.1, as the difference of total energies with and without a core hole, corrected on a surface for the hole's periodic images. Each functional takes the same structure, which r²SCAN+rVV10 in our DFT code relaxed, mostly from a learned potential's proposal. Each element's binding energies are tied to one measured line, so the functionals' agreement on their size shows little, and it's their changes between members that test them. The runs have a frozen core, and on our test molecules r²SCAN's 2p shifts of Al, Si, P and S were on average 6 to 7% larger than all-electron PySCF's, by up to 0.6 eV, and some metals' were off by as large a share or more. A small shift whose initial- and final-state parts nearly cancel can be off by a larger one. A member with unlike atoms of an element gives the sort that its note names. Unless the quantity names an element, that atom can be of another element from one member to the next, as the one that binds comes first. Outside metals each face has its own zero, its vacuum level, so a change of binding energy between faces includes that of their potentials, and spectra wouldn't show it as it stands. Members can differ in their site and coverage, and their own records have the known errors."], "members": [{"member": "β-Si₃N₄(0001) with 6.0 NH₂ and 6.0 NH per nm²", "note": "1s of C in Hf(OiPr)4, bonded to H, O and 2 C; its sort is unchecked against measurements", "r²SCAN": 290.48, "HSE06": 290.51, "PBEsol": 290.5}, {"member": "hydroxylated α-Al₂O₃(0001), with 15.3 bridging OH per nm²", "note": "1s of C in Hf(OiPr)4, bonded to H, O and 2 C; its sort is unchecked against measurements", "r²SCAN": 290.85, "HSE06": 290.9, "PBEsol": 290.87}, {"member": "hydroxylated monoclinic HfO₂(-111), with 2.3 terminal OH and 2.3 bridging OH per nm²", "note": "1s of C in Hf(OiPr)4, bonded to H, O and 2 C; its sort is unchecked against measurements", "r²SCAN": 291.43, "HSE06": 291.47, "PBEsol": 291.46}, {"member": "amorphous SiO₂ with 4.1 OH per nm²", "note": "1s of C in Hf(OiPr)4, bonded to H, O and 2 C; its sort is unchecked against measurements", "r²SCAN": 291.55, "HSE06": 291.6, "PBEsol": 291.57}, {"member": "α-cristobalite SiO₂(101) with 4.9 single silanols per nm²", "note": "1s of C in Hf(OiPr)4, bonded to H, O and 2 C; its sort is unchecked against measurements", "r²SCAN": 291.61, "HSE06": 291.67, "PBEsol": 291.64}], "agreement": {"margin": 0.1, "all methods": {"on_each_member's_sign": {"agree": 5, "disagree": 0}, "on_each_pair's_order": {"agree": 9, "disagree": 0, "too_close_to_tell": 1}}, "HSE06 against r²SCAN": {"on_each_member's_sign": {"agree": 5, "disagree": 0}, "on_each_pair's_order": {"agree": 9, "disagree": 0, "too_close_to_tell": 1}, "mean_difference": 0.046, "mean_absolute_difference_as_percent_of_the_mean_size": 0.0, "mean_absolute_difference_in_changes_between_members_as_percent_of_their_mean_size": 2.4}, "PBEsol against r²SCAN": {"on_each_member's_sign": {"agree": 5, "disagree": 0}, "on_each_pair's_order": {"agree": 9, "disagree": 0, "too_close_to_tell": 1}, "mean_difference": 0.024, "mean_absolute_difference_as_percent_of_the_mean_size": 0.0, "mean_absolute_difference_in_changes_between_members_as_percent_of_their_mean_size": 1.0}}}]}